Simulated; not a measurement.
{"formula": "KCaBO3", "space_group": "C2/m", "property": "orbital make-up of the electronic states", "method": {"name": "r²SCAN, with Löwdin's projections of the states", "program": "our DFT code", "known_error": "In our tests on 61 crystals, our DFT code and VASP agreed within 0.05 eV on a centre and 1 point on a share nine times in ten, but another choice of orbitals often changes a share by 10 to 60% of itself, and typically moves a centre by 0.1 eV, or by 0.3 for an early metal's d and 0.7 for a metal's p."}, "notes": ["Our DFT code projects the states on free atoms' orbitals, made orthogonal by Löwdin's method, and our own script averages over energy, so counts and shares are approximate.", "A shell's centre is the mean energy of the middle 80% of its filled states, over all its element's atoms, and its marks are the means around their 10% and 90% points. Its count includes its share of the bonds, so a formally empty shell has one too.", "What a shell has below the lowest energy that is counted, as in the 2s bands of N, O and F, is left out, so its count can be short.", "Energies are from the valence-band top, and states are counted down to −12 eV, or −17 for K 3p. A shell may have gaps between its marks, so its centre is a mean and needn't be a level. Weight in a distant band can pull a mark far out, and the centre too.", "The shares of the highest filled and the lowest empty state are means over any states that are degenerate with them. Those within 0.3 eV can differ, since a flatter band nearby can outweigh that state.", "The empty d shell of Ca is projected on for the shares, and not for the counts.", "The d shell of Ca is wide enough to take in part of the neighbours' states, so its weight in the filled states can be too high.", "The remaining notes are on the crystal's structure and ground state.", "The gap in r²SCAN is typically 20 to 30% too narrow, by our tests."], "caution": "Some of these results are doubtful; see the notes after them.", "values": {"filled_shells": {"K 3p": {"electrons_per_atom": 5.9, "centre_eV": -12.15, "lower_mark_eV": -12.8, "upper_mark_eV": -11.7}, "B 2p": {"electrons_per_atom": 1.1, "centre_eV": -3.83, "lower_mark_eV": -4.2, "upper_mark_eV": -3.2}, "O 2p": {"electrons_per_atom": 5.1, "centre_eV": -2.14, "lower_mark_eV": -4.6, "upper_mark_eV": -0.3}}, "shares_within_0.3_eV_of_the_valence_band_top_percent": {"O 2p": 94, "Ca 3d": 4, "the rest": 2}, "shares_within_0.3_eV_of_the_conduction_band_bottom_percent": {"Ca 3d": 6, "O 2p": 4, "B 2p": 4, "the rest": 85}, "shares_of_the_highest_filled_state_percent": {"O 2p": 94, "Ca 3d": 5, "the rest": 1}, "shares_of_the_lowest_empty_state_percent": {"Ca 3d": 5, "B 2p": 4, "O 2p": 2, "the rest": 89}}, "structure": {"cell": {"a": 11.288, "b": 5.382, "c": 5.914, "beta": 102.81}, "sites": [["K", "2a", 0, 0, 0], ["K", "2c", 0, 0, 0.5], ["Ca", "4i", 0.2817, 0, 0.2729], ["B", "4i", 0.3164, 0, 0.7471], ["O", "4i", 0.2203, 0, 0.8594], ["O", "8j", 0.1384, 0.2814, 0.3208]], "relaxed_in": "r²SCAN", "starting_structure": "a guess, made by putting other elements into a structure that a learned potential had relaxed, and scaling its cell"}, "ground_state": {"method": "r²SCAN", "program": "our DFT code", "energy_above_hull_meV_per_atom": 155, "magnetic_order": "none"}, "notes_on_the_results": {"notes": ["The highest energy at which K 3p holds most of the states is −11.43 eV, and the next band begins 5.85 eV above that.", "The rest of the states lies in shells that aren't named, such as most elements' outer s, or in no orbital, as between the atoms. At the conduction-band bottom it is so large that the named shells are a poor description. Most metals' empty p shells aren't projected on, so their neighbours' counts and shares take in part of that weight.", "The remaining notes are on the crystal's structure and ground state.", "The crystal's relaxation moved far from the starting structure.", "The crystal lies 155 meV per atom above another structure of this formula, one from Alexandria in space group P6_3/mmc."]}, "run_times": {"this_property": ["Our DFT code, r²SCAN single point with density of states, 2 runs (12 atoms, 5×5×5 k-mesh, 1,440-point k-mesh for the density of states): 17 to 34 s each on 16 vCPUs.", "Of these, the runs added for the analysis of the shells (methods run: r²SCAN) used 9.1 vCPU-minutes.", "Of these, the runs added for the analysis of the band edges (methods run: r²SCAN) used 4.5 vCPU-minutes.", "A calculation may also rest on runs that weren't added for it."]}}